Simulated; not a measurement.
{"formula": "FeRh3Pt12", "space_group": "P4/mmm", "property": "relaxed structure and formation energy", "method": {"name": "r²SCAN", "program": "dft", "known_error": "On magnetic metals in our tests, it missed measured formation enthalpies by 0.08 eV per atom and volumes by 2% on average. Its competing phases and elements may have used any of our builds. Put on one zero, their energies agreed within 0.13 meV per atom in nine of ten, but about one magnetic run in fifty ended in another state."}, "notes": ["A learned potential took the relaxation's first steps, and DFT finished it. No distortion of lower symmetry was looked for, except any that an order of spins or orbitals brings, so the crystal may be unstable against one.", "The hull is built from a list of measured and predicted phases of these elements, in the same method. Most of those were relaxed by a learned potential and then loosely by DFT, which in a few left the potential's cell as it was.", "In our tests the cohesive energies of 22 transition metals missed by 0.4 eV per atom on average, and a compound carries its elements' errors in proportion.", "The states at the Fermi level are averaged over about 0.1 eV.", "A label such as Rh1 counts that element's sites, in the structure's order.", "The formation energy is relative to ferromagnetic bcc Fe, fcc Rh and fcc Pt.", "Our list of phases has no other structure of this formula, so none was compared.", "r²SCAN puts the magnetic metals Cr, Fe and Co too low in energy beside many of their compounds, so one that has been made can seem unstable, most of all where that element is among its competing phases. In our tests, the formation energies of CoSb, Co₂P, Zr₂Co, HfCo₂, FeGe, FeSi and Cr₃Si lay about 0.1 to 0.2 eV per atom above measured ones, but those of Pt's alloys with Cr or Fe (CrPt₃, FePt, FePt₃ and Fe₃Pt) lay about as far below.", "The calculation leaves out spin–orbit coupling, which is strong on Rh, and can change or remove the moments, and with them the order and any gap.", "r²SCAN can give a metal moments that are too large, or that the real one lacks, and can choose the wrong order."], "values": {"formation_energy_eV_per_atom": -0.086, "energy_above_hull_meV_per_atom": 21, "cohesive_energy_eV_per_atom": 5.66, "band_gap_eV": 0.0, "states_at_fermi_level_per_eV_per_atom": 1.17, "unenhanced_sommerfeld_coefficient_mJ_per_K2_per_mol_of_atoms": 2.77, "density_g_per_cm3": 18.87, "volume_Å3_per_atom": 14.88, "magnetic_order": "ferromagnetic", "kind_of_order_is_decided_in_this_method": true, "net_moment_μB_per_formula_unit": 10.2, "dimensions_of_bonding": 3, "is_polar": false, "nearest_neighbours_Å": {"Fe–Pt": 2.73, "Pt–Pt": 2.73, "Rh–Pt": 2.74}, "neighbours": {"Fe": "12 Pt (8 at 2.73 and 4 at 2.76 Å) [cuboctahedron]", "Rh1 and Rh2": "12 Pt at 2.74 to 2.81 Å [cuboctahedron]", "Pt1": "8 Pt at 2.73 Å and 4 Fe at 2.76 Å [cuboctahedron]", "Pt2, Pt3 and Pt5": "4 Rh at 2.74 to 2.76 Å and 8 Pt at 2.76 to 2.78 Å [cuboctahedron]", "Pt4": "2 Fe at 2.73 Å, 8 Pt (2 at 2.73, 4 at 2.76 and 2 at 2.77 Å) and 2 Rh at 2.81 Å [cuboctahedron]"}, "shortest_distances_of_other_pairs_Å": {"Rh–Rh": 3.88, "Fe–Fe": 3.91, "Fe–Rh": 3.93}, "lowest_mixture_of_other_formulas": [{"formula": "FePt8", "space_group": "I4/mmm", "share_of_atoms": 0.562, "formation_energy_eV_per_atom": -0.168, "structure_is_from": "Alexandria"}, {"formula": "RhPt", "space_group": "I4_1/amd", "share_of_atoms": 0.25, "formation_energy_eV_per_atom": -0.029, "structure_is_from": "Alexandria"}, {"formula": "RhPt2", "space_group": "Immm", "share_of_atoms": 0.188, "formation_energy_eV_per_atom": -0.028, "structure_is_from": "Alexandria"}], "energy_above_that_mixture_meV_per_atom": 21}, "structure": {"cell": {"a": 3.905, "c": 15.616}, "sites": [["Fe", "1a", 0, 0, 0], ["Rh", "1b", 0, 0, 0.5], ["Rh", "2g", 0, 0, 0.2514], ["Pt", "1c", 0.5, 0.5, 0], ["Pt", "1d", 0.5, 0.5, 0.5], ["Pt", "2h", 0.5, 0.5, 0.248], ["Pt", "4i", 0, 0.5, 0.122], ["Pt", "4i", 0, 0.5, 0.3747]], "relaxed_in": "r²SCAN", "before_relaxation": {"source": "a calculated one from the Alexandria database", "space_group": "P4/mmm", "cell": {"a": 3.929, "c": 15.782}, "sites": [["Fe", "1a", 0, 0, 0], ["Rh", "1b", 0, 0, 0.5], ["Rh", "2g", 0, 0, 0.2509], ["Pt", "1c", 0.5, 0.5, 0], ["Pt", "1d", 0.5, 0.5, 0.5], ["Pt", "2h", 0.5, 0.5, 0.2472], ["Pt", "4i", 0, 0.5, 0.1214], ["Pt", "4i", 0, 0.5, 0.3745]]}}, "notes_on_the_results": {"notes": ["Its bands and formation energy have no values with spin–orbit coupling, since the run with it ended with other moments than the run without, which may or may not be the coupling's doing. Those runs have no gap, with the coupling or without it."]}, "run_times": {"relaxation_and_ground_state": ["The learned potential PET-OMat, first guess at the structure, which DFT may not use (16 atoms): 11 s on 4 vCPUs (AMD EPYC).", "r²SCAN single point, 5 runs (16 atoms): from 15 s (32 k-points, spin-polarised) to 48 s (196 k-points, spin-polarised, light settings) on 4 vCPUs (Intel Xeon), summing to 2.5 min.", "r²SCAN single point, 10 runs (spin-polarised): from 22 s (32 atoms, 100 k-points, light settings) to 3.9 min (64 atoms, 64 k-points, light settings) on 16 vCPUs (Intel Xeon), summing to 14 min.", "r²SCAN relaxation, 3 runs (spin-polarised, 4 steps): from 28 s (16 atoms, 196 k-points) to 91 s (32 atoms, 98 k-points) on 16 vCPUs, summing to 2.5 min.", "r²SCAN single point (32 atoms, 128 k-points, spin-polarised, light settings): 3.6 min on 16 vCPUs (Intel Xeon).", "r²SCAN single point, 2 runs (32 atoms, 324 k-points, spin-polarised): 11 to 27 min each on 32 vCPUs.", "r²SCAN relaxation (32 atoms, 98 k-points, spin-polarised, 4 steps): 62 min on 16 vCPUs (Intel Xeon).", "r²SCAN single point with band energies (16 atoms, 1,152 k-points, bands at 111 k-points, spin-polarised): 2.1 min on 16 vCPUs (Intel Xeon).", "r²SCAN single point with density of states (16 atoms, 98 k-points, 784-point k-mesh for the density of states, spin-polarised): 35 s on 16 vCPUs (Intel Xeon).", "r²SCAN+SOC single point with density of states (16 atoms, 98 k-points, 784-point k-mesh for the density of states): 2.0 min on 16 vCPUs (Intel Xeon).", "Together these used 44 vCPU-hours."]}}